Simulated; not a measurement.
{"formula": "BaMg2In", "space_group": "Cmcm", "property": "relaxed structure and formation energy", "method": {"name": "r²SCAN", "program": "dft", "known_error": "On alloys and other crystals with few anions or none in our tests, it missed measured formation enthalpies by 0.05 eV per atom and volumes by 1.5% on average. Its competing phases and elements may have used any of our builds. Put on one zero, their energies agreed within 0.13 meV per atom in nine of ten, but about one magnetic run in fifty ended in another state."}, "notes": ["A learned potential took the relaxation's first steps, and DFT finished it. No distortion of lower symmetry was looked for, except any that an order of spins or orbitals brings, so the crystal may be unstable against one.", "The hull is built from a list of measured and predicted phases of these elements, in the same method. Most of those were relaxed by a learned potential and then loosely by DFT, which in a few left the potential's cell as it was.", "The states at the Fermi level are averaged over about 0.1 eV.", "A label such as Ba1 counts that element's sites, in the structure's order.", "The formation energy is relative to bcc Ba, hcp Mg and tetragonal In.", "Our list of phases has no other structure of this formula, so none was compared."], "structure": {"cell": {"a": 5.102, "b": 19.097, "c": 10.592}, "sites": [["Ba", "4a", 0, 0, 0], ["Ba", "4c", 0, 0.2018, 0.25], ["Mg", "4c", 0, 0.3958, 0.25], ["Mg", "4c", 0, 0.5605, 0.25], ["Mg", "8f", 0, 0.192, 0.5957], ["In", "8f", 0, 0.3521, 0.5192]], "relaxed_in": "r²SCAN", "before_relaxation": {"source": "a calculated one from the Alexandria database", "space_group": "Cmcm", "cell": {"a": 5.105, "b": 19.083, "c": 10.651}, "sites": [["Ba", "4a", 0, 0, 0], ["Ba", "4c", 0, 0.2008, 0.25], ["Mg", "4c", 0, 0.3955, 0.25], ["Mg", "4c", 0, 0.5583, 0.25], ["Mg", "8f", 0, 0.1919, 0.5974], ["In", "8f", 0, 0.3524, 0.5199]]}}, "values": {"formation_energy_eV_per_atom": -0.275, "energy_above_hull_meV_per_atom": 58, "cohesive_energy_eV_per_atom": 2.24, "band_gap_eV": 0.0, "states_at_fermi_level_per_eV_per_atom": 0.65, "unenhanced_sommerfeld_coefficient_mJ_per_K2_per_mol_of_atoms": 1.53, "density_g_per_cm3": 3.87, "volume_Å3_per_atom": 32.25, "magnetic_order": "none", "dimensions_of_bonding": 3, "is_polar": false, "nearest_neighbours_Å": {"Mg–In": 2.95, "Ba–Mg": 3.64}, "neighbours": {"Ba1": "10 Mg (2 at 3.80, 4 at 3.85 and 4 at 4.18 Å) and 4 In at 3.81 Å", "Ba2": "9 Mg at 3.64 to 3.71 Å and 6 In (4 at 3.68 and 2 at 4.04 Å)", "Mg1": "2 In at 2.97 Å, 5 Mg (1 at 3.14 and 4 at 3.46 Å) and 5 Ba (1 at 3.70 and 4 at 4.18 Å) [distorted cuboctahedron]", "Mg2": "2 In at 2.96 Å, 1 Mg at 3.14 Å and 6 Ba (2 at 3.71 and 4 at 3.85 Å)", "Mg3": "3 In (2 at 2.95 and 1 at 3.16 Å), 3 Mg (1 at 3.27 and 2 at 3.46 Å) and 4 Ba (2 at 3.64, 1 at 3.67 and 1 at 3.80 Å)", "In": "5 Mg at 2.95 to 3.16 Å and 5 Ba (2 at 3.68, 2 at 3.81 and 1 at 4.04 Å)"}, "lowest_mixture_of_other_formulas": [{"formula": "BaMgIn", "space_group": "P4/nmm", "share_of_atoms": 0.574, "formation_energy_eV_per_atom": -0.439, "structure_is_from": "Alexandria"}, {"formula": "Ba2Mg17", "space_group": "R-3m", "share_of_atoms": 0.279, "formation_energy_eV_per_atom": -0.068, "structure_is_from": "the Materials Project"}, {"formula": "BaMg2In2", "space_group": "I4/mmm", "share_of_atoms": 0.147, "formation_energy_eV_per_atom": -0.421, "structure_is_from": "the Materials Project"}], "energy_above_that_mixture_meV_per_atom": 58}, "notes_on_the_results": {"notes": ["The relaxed crystal is itself among the listed phases, one from Alexandria.", "No moments survive from a start with parallel spins."]}, "run_times": {"relaxation_and_ground_state": ["The learned potential PET-MAD, first guess at the structure, which DFT may not use (16 atoms): 20 s on 4 vCPUs (AMD EPYC).", "r²SCAN single point, 2 runs (16 atoms): 70 s (80 k-points, light settings) and 2.2 min (24 k-points, spin-polarised) on 4 vCPUs (Intel Xeon).", "r²SCAN single point, 2 runs (16 atoms): 18 s (192 k-points) and 33 s (80 k-points, spin-polarised, light settings) on 16 vCPUs (Intel Xeon).", "r²SCAN relaxation (16 atoms, 80 k-points, 4 steps): 44 s on 16 vCPUs (Intel Xeon).", "r²SCAN single point with band energies (16 atoms, 80 k-points, bands at 118 k-points): 34 s on 16 vCPUs (Intel Xeon).", "Together these used 49 vCPU-minutes."]}}